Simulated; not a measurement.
{"formula": "NiSO4", "space_group": "Cmcm", "property": "relaxed structure and ground state", "method": {"name": "MS2", "program": "VASP 6.6.1", "in_general": "The crystal is relaxed with density functional theory in VASP, a plane-wave PAW code, using MS2, a meta-GGA functional, with spin. DFT starts from a learned potential's guess (PET-MAD or PET-OMat) where that lies near the starting structure, and from the starting structure too where the guess goes far. A few collinear magnetic orders are tried wherever a moment survives, and the relaxation keeps the starting symmetry unless such an order lowers it. All this is at 0 K, for perfectly ordered crystals, without zero-point energy, spin–orbit coupling, a Hubbard U or long-range dispersion forces. VASP gives the energies, forces and stresses, and our own optimiser moves the atoms and the cell, with the stress corrected for the finite cutoff. In our tests, runs on one structure settled in states up to 0.17 eV per atom apart, and volumes were up to 8% too small."}, "values": {"volume_Å3_per_atom": 10.65, "density_g_per_cm3": 4.02, "formation_energy_eV_per_atom": -1.309, "band_gap_eV": 2.78, "least_direct_gap_eV": 3.03, "magnetic_order": "antiferromagnetic", "net_spin_moment_μB_per_formula_unit": 0.0, "largest_atomic_spin_moment_μB": 1.67}, "structure": {"cell": {"a": 5.15, "b": 7.851, "c": 6.321}, "sites": [["Ni", "4a", 0, 0, 0], ["S", "4c", 0, 0.351, 0.25], ["O", "8f", 0, 0.2515, 0.0559], ["O", "8g", 0.2361, 0.465, 0.25]], "relaxed_in": "MS2", "starting_structure": "a measured one from the Crystallography Open Database", "before_relaxation": {"space_group": "Cmcm", "cell": {"a": 5.155, "b": 7.842, "c": 6.338}, "sites": [["Ni", "4a", 0, 0, 0], ["S", "4c", 0, 0.36, 0.25], ["O", "8f", 0, 0.25, 0.05], ["O", "8g", 0.25, 0.48, 0.25]]}}, "measured": ["Measured at an unlisted temperature: a = 5.155 Å, b = 7.842 Å and c = 6.338 Å (Dimaras, Acta Crystallographica 10, 313, 1957; COD 2310561). The relaxed volume is 0.2% smaller. In the measured cell, the relaxed fractional coordinates put every atom within 0.14 Å of its measured place. One S atom's 4 nearest O in the measured crystal lie at a mean of 1.56 Å, and in the relaxed one the same atoms lie at a mean of 1.48 Å. Either the calculation or the measurement may be at fault, since published coordinates are often much less sure than the cell."], "notes_on_the_results": {"notes": ["Relaxed NiSO₄: space group Cmcm, 12 atoms in the primitive cell, 10.65 Å³ per atom, 4.02 g/cm³", "Neighbours: Ni has 6 O (2 at 2.01 and 4 at 2.10 Å) [NiO₆ octahedron, angles 81 to 99°]. S has 4 O (2 at 1.45 and 2 at 1.51 Å). O1 has 1 S at 1.45 Å and 1 Ni at 2.01 Å (S–O–Ni 133°). O2 has 1 S at 1.51 Å and 2 Ni at 2.10 Å. The shortest Ni–Ni distance is 3.16 Å.", "DFT ends in this structure both from the starting structure and from a learned potential's guess.", "Formation energy: −1.309 eV per atom, from ferromagnetic fcc Ni (space group Fm-3m), orthorhombic S₈ (space group Fddd) and O₂ molecules.", "Magnetism: antiferromagnetic, with no net moment. Spins are parallel out to 3.16 Å, and opposed in all of the Ni–Ni pairs at 4.69 Å and in none at 5.15 Å. The spins form alternating (010) layers, 3.9 Å apart. The moments within atomic spheres, whose radii are about 0.4 of each atom's shortest bond and so grow with it, are Ni ±1.67, O2 ±0.05 μB.", "This is the lowest state found from ten collinear starts. On the structure relaxed from parallel spins, rougher runs with fewer k-points give the states these energies in meV per Ni, by the share of Ni–Ni pairs that are opposed: this order (none at 3.16 Å and all at 4.69 Å), −22; none at 3.16 Å and half at 4.69 Å, −15.7; all at 3.16 Å and half at 4.69 Å, −15.1; all at 3.16 Å and none at 4.69 Å, −14.3; parallel, 0. With the full k-points, and relaxed only where that promised a gain, this state lies 15.2 meV per Ni below parallel spins. Relaxing this order promised next to no gain, so its structure is the one to which the parallel start relaxed. The list leaves out further states, from −11.5 up.", "Band gap (MS2): 2.78 eV, indirect. The least direct gap is 3.03 eV. That is in the zone of the magnetic cell, which is twice as large as the crystal's primitive cell and folds its bands."]}, "run_times": {"this_calculation": ["VASP, MS2 single point, 14 runs (light settings): from 74 s (12 atoms, 45 k-points) to 9.2 min (24 atoms, 24 k-points, spin-polarised) on 4 vCPUs, summing to 83 min.", "VASP, MS2 single point, 4 runs (spin-polarised): from 4.2 min (12 atoms, 144 k-points) to 59 min (24 atoms, 72 k-points) on 16 vCPUs, summing to 80 min.", "The learned potential PET-OMat, finite-difference Hessian to precondition DFT's relaxation, 2 runs (12 atoms): 9 to 10 s each on 4 vCPUs (AMD EPYC).", "VASP, MS2 relaxation, 2 runs (12 atoms, spin-polarised): 5.9 min (48 k-points, 3 steps) and 13 min (36 k-points, 6 steps) on 16 vCPUs (AMD EPYC).", "VASP, MS2 single point with band energies (24 atoms, 72 k-points, bands at 102 k-points, spin-polarised): 31 min on 16 vCPUs (AMD EPYC).", "Together these used 40 vCPU-hours."]}}